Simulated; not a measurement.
{"formula": "Ti5Al", "space_group": "P-62m", "property": "electric field gradients and quadrupole couplings", "method": {"name": "r²SCAN", "program": "dft", "known_error": "In our tests on 74 crystals, 83 quadrupole couplings of various elements lay typically 10% from the measured ones, and within 25% four times in five, though small ones can be far off."}, "notes": ["The gradients are for atoms at rest. Vzz is the tensor's principal value of largest size. A coupling is the size of eQVzz/h, for the isotope's tabulated quadrupole moment Q (Stone, IAEA, INDC(NDS)-0833, 2021). A site's number counts its element's sites in the structure's order."], "caution": "Some of these results are doubtful; see the notes after them.", "values": {"sites": {"Ti1": {"Vzz_1e21_V_per_m2": 1.95, "asymmetry": 0.0, "isotope": "49Ti", "quadrupole_coupling_size_MHz": 11.7, "highest_NQR_line_MHz": 2.5}, "Ti2": {"Vzz_1e21_V_per_m2": -1.99, "asymmetry": 0.13, "isotope": "49Ti", "quadrupole_coupling_size_MHz": 11.9, "highest_NQR_line_MHz": 2.55}, "Al": {"Vzz_1e21_V_per_m2": -0.47, "asymmetry": 0.0, "Vzz_axis": "along c", "isotope": "27Al", "quadrupole_coupling_size_MHz": 1.67, "highest_NQR_line_MHz": 0.502}}}, "structure": {"cell": {"a": 5.027, "c": 4.632}, "sites": [["Ti", "2c", "1/3", "2/3", 0], ["Ti", "3g", 0.3202, 0, 0.5], ["Al", "1a", 0, 0, 0]], "relaxed_in": "r²SCAN", "starting_structure": "a calculated one from the Open Quantum Materials Database"}, "ground_state": {"method": "r²SCAN", "program": "dft", "energy_above_hull_meV_per_atom": 38, "magnetic_order": "none"}, "notes_on_the_results": {"notes": ["By Löwdin's projections, Al's p orbital along the axis of Vzz holds 0.96 electrons, and the two across it 0.93 each on average. These counts move charge from anions to cations, so they compare only between sites with like neighbours, and to about 0.03 electron. In our tests an imbalance of under 0.2 electron followed the gradient poorly.", "At Ti1 and Ti2, a coarser mesh of k-points may change the gradient by up to a quarter, or by 0.04 × 10²¹ V/m² where it is small."]}, "run_times": {"this_property": ["r²SCAN single point with electric field gradients, 2 runs (6 atoms): 18 s (2,366 k-points) and 34 s (4,608 k-points) on 4 vCPUs (AMD EPYC).", "r²SCAN single point (6 atoms, 1,100 k-points): 22 s on 4 vCPUs (Intel Xeon).", "Together these used 4.9 vCPU-minutes."]}}